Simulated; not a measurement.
{"formula": "CuMnF6", "space_group": "R-3", "property": "refractive index and optical absorption", "method": {"name": "r²SCAN+U by independent particles, moved to HSE06's gap, without excitons, local fields, phonons or spin–orbit coupling", "program": "dft", "known_error": "We have no test on magnets, and in our tests on 54 other crystals with direct gaps over 1.2 eV, it missed the refractive index measured below the gap by 3% on average."}, "notes": ["HSE06 can hold up moments and open a false gap in a compound that is really a metal, as many with one d electron or a mixed valence are.", "The onsets share the error of HSE06's gap. In our tests on 44 magnetic insulators of 3d metals, HSE06 missed the measured gap, mostly an edge of absorption, by 0.7 eV on average, and was usually too wide.", "The remaining notes are on the crystal's structure and ground state.", "r²SCAN+U can choose the wrong magnetic order, or give one to a crystal that really has none."], "caution": "Some of these results are doubtful; see the notes after them.", "values": {"refractive_index_at_long_wavelengths": 1.81, "electronic_permittivity": 3.26, "refractive_index_at_589_nm": 1.89, "refractive_index_at_589_nm_by_polarisation": {"across c": 1.87, "along c": 1.92}, "birefringence_at_long_wavelengths": 0.18, "birefringence_at_589_nm": 0.256, "abbe_number": 10, "onset_of_direct_absorption_at_1_per_μm_eV": 3.3, "onset_above_band_gap_eV": 0.22, "onset_of_direct_absorption_at_10_per_μm_eV": 3.32, "direct_absorption_at_589_nm_per_μm": 0, "efficiency_of_an_ideal_solar_cell_0.5_μm_thick_by_direct_absorption_percent": 1.7}, "structure": {"cell": {"a": 4.905, "c": 13.254}, "sites": [["Cu", "3a", 0, 0, 0], ["Mn", "3b", 0, 0, 0.5], ["F", "18f", 0.0174, 0.3787, 0.2462]], "relaxed_in": "r²SCAN+U (U = 1.7 eV on Mn)", "starting_structure": "a calculated one from the Alexandria database"}, "ground_state": {"method": "r²SCAN+U", "program": "dft", "energy_above_hull_meV_per_atom": 0, "magnetic_order": "antiferromagnetic", "kind_of_order_is_decided_in_this_method": false}, "notes_on_the_results": {"notes": ["Every transition is moved up by 2.54 eV, which makes the least direct gap 3.30 eV, as in HSE06. The band gap in HSE06 is 3.08 eV, and without phonons nothing is absorbed between the two.", "The transition across r²SCAN+U's least direct gap is weak: its Kane energy 2|p|²/m is 0.08 eV, as a mean over polarisations (0.04 across c and 0.15 along c). That is summed over the 2 transitions within about 0.03 eV of the lowest. The first transition at that point whose mean Kane energy is 1 eV or more lies 1.05 eV higher. But absorption is strong just above that gap, so the transition across the least direct gap doesn't describe the edge.", "The polarisations' onsets lie close together: their spread, from where one reaches 1 per μm to where all do, is 0.02 eV.", "Up to 10 eV, the mean ε₂, smoothed, has 6 peaks, of which the lowest in energy and the most prominent are 3.6 at 3.4 eV, 3.4 at 4.2 eV, 2.9 at 7.0 eV and 3.5 at 8.2 eV.", "Sunlight (AM1.5G) offers 1.4 mA/cm² above the band gap of 3.08 eV, of which a film 500 nm thick on a mirror, with no reflection at its front, absorbs 0.7 by direct transitions. With only the radiative loss of a perfect absorber with that gap, a film's efficiency would be 1.7%. That is as uncertain as the absorption near the edge.", "The shift exceeds the gap that it corrects, so the strength of the absorption near the edge is uncertain. Where that absorption is strong, the index is uncertain too, even at long wavelengths. In a magnet one shift for all transitions is crude, and those within an ion's own shell, which colour many such crystals, are missing. Its magnetic order, with its orbitals, has less symmetry than the given structure, and so adds to any difference between polarisations. Domains, or warmth, would average that part out.", "The order of its spins splits polarisations that the given structure makes alike, so the spread of the onsets is unsure, and the birefringence may owe something to that order.", "The remaining notes are on the crystal's structure and ground state.", "The magnetic order is undecided, since the lowest states are too close to rank with confidence.", "In its magnetic order, a distortion strains the crystal by up to 2.5% and shifts atoms by up to 0.06 Å, which is averaged out in the structure that is given.", "The crystal has moments on Cu, which has no U, and in our tests on such compounds the gap in r²SCAN+U was typically a third of HSE06's."]}, "run_times": {"this_property": ["HSE06 single point with band energies (32 atoms, 18 k-points, bands at 9 k-points, spin-polarised): 2.2 min on 16 vCPUs (AMD EPYC).", "r²SCAN+U single point with independent-particle optics, 2 runs (32 atoms, 128 k-points, spin-polarised): 88 s (1 k-point for the optics, 60 empty bands) and 82 min (105 empty bands) on 16 vCPUs (AMD EPYC).", "Together these used 23 vCPU-hours."]}}